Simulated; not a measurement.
{"material": "CuAu(101) on LaInO₃(010) (orthorhombic perovskite structure)", "family": "metal films on oxides and halides", "design": {"metal": "CuAu(101)", "substrate": "LaInO3(010)"}, "interface": "CuAu(101) on LaInO₃(010) (orthorhombic perovskite structure)", "metal_structure": "L1₀", "model": "A clean film on a clean face, at 0 K. It is strained to a common cell with at least six of its atoms to a layer, and never to a smaller one or a multiple of that, even where the two lattices match, so it usually meets the face at many different sites. The work of adhesion is the work to part them, or twice the metal's surface energy if that is less. The contact angle follows from it by the Young–Dupré equation.", "method": "r²SCAN+rVV10 with PAW at 450 eV, in the DFT code. The learned potential PET-MAD searched for the face's reconstruction and the film's placing, and DFT relaxed the lowest that it found, with the ceramic's lower half held and the film's outer layers rigid. There is no dipole correction. The ceramic's surface energy is that of the lowest reconstruction that PET-MAD found in short searches of the face's smallest cell and of larger ones, by r²SCAN+rVV10, with its own PAW datasets and a smooth cutoff centred on 540 eV. It was relaxed on the slab's top, and the underside's share was taken off, so that the value is for a slab with it on both faces. A longer search might lower it. Each material's crystal, the ceramic's surface energy, the metal's and an insulator's band edges were calculated once beforehand, and aren't among this design's timed runs. The crystals and edges are from the DFT code, and a surface energy whose method isn't given above is from the DFT code.", "check_against_measurements": {"summary": "The work of adhesion was compared with published wetting, mostly read at second hand (Harding 1970, Ogino 1973, Li 1992, Gladkikh 2015, and others). Nearly all is of liquid drops, whose works were divided by 0.78, the median ratio of the liquids' measured tensions to the calculated surface energies. On 46 pairs, changes were 0.73 J/m² off, against 0.84 for predicting none, but changes of substrate alone were no better than predicting none, and Fe, Co and Ni on silica came out about 1 J/m² too low. So the least change is supported only for a change of metal. A single contact angle, fitted to all pairs, does better, at 0.60. Pairs that reacted in the laboratory were left out, though some are allowed here, such as Ti on MgO. The angle was not scored, and the height and the barrier are unchecked. Three pairs that were found later, on Y₂O₃ and BaTiO₃, were missed by 0.4 to 0.6 J/m², and leave those figures nearly as they are. Only 16 of the listed crystals were compared, so the rest are unchecked, as are films of Sb, Bi and compounds.", "properties": {"work of adhesion": {"bar": "missed, with an error in a change of 0.73 J/m² where at most 0.45 was allowed, and 73% of signs right where 80% were needed", "least_change_taken_as_resolved": "0.8 J/m²"}}, "failed": {"a work of adhesion's change between two substrates": "an error in a change of 0.68 J/m², against a bar of 0.45 and 0.60 for predicting no change"}}, "warnings": ["This face is polar, so half of its outermost plane was moved to the slab's other side. A real one may be compensated otherwise.", "The film is perfectly ordered, and none of its elements is let gather at a face. Its contact angle is only formal."], "caution": "Some of these results are doubtful; see the notes after them.", "work_of_adhesion_J_per_m2": null, "work_to_part_J_per_m2": null, "work_to_part_before_sides_relax_J_per_m2": null, "work_to_part_by_PET_MAD_J_per_m2": null, "given_back_as_sides_relax_J_per_m2": null, "contact_angle_degrees": null, "metal_surface_energy_J_per_m2": 1.41, "ceramic_surface_energy_mean_of_both_faces_J_per_m2": 1.62, "first_layer_above_highest_ceramic_atom_angstrom": 1.79, "first_layer_to_nearest_ceramic_atom": {"Au–In": {"least_angstrom": 2.62, "mean_angstrom": 3.0, "film_atoms": 8, "film_atoms_near_the_least": 5, "near_means_within_angstrom": 0.35}, "Au–O": {"least_angstrom": 2.35, "mean_angstrom": 3.06, "film_atoms": 8, "film_atoms_near_the_least": 2, "near_means_within_angstrom": 0.35}, "Au–La": {"least_angstrom": 3.84, "mean_angstrom": 4.2, "film_atoms": 8, "film_atoms_near_the_least": 4, "near_means_within_angstrom": 0.35}, "Cu–In": {"least_angstrom": 2.43, "mean_angstrom": 3.05, "film_atoms": 8, "film_atoms_near_the_least": 3, "near_means_within_angstrom": 0.35}, "Cu–O": {"least_angstrom": 1.93, "mean_angstrom": 2.66, "film_atoms": 8, "film_atoms_near_the_least": 4, "near_means_within_angstrom": 0.35}, "Cu–La": {"least_angstrom": 3.45, "mean_angstrom": 3.98, "film_atoms": 8, "film_atoms_near_the_least": 3, "near_means_within_angstrom": 0.35}}, "in_the_top_angstrom_of_a_cell_of_the_bare_face": "1 In and 2 O, for the reconstruction under the film", "area_angstrom2": 101.8, "film_principal_strains": [0.0048, -0.0189], "angle_as_laid_between_film_shortest_in_plane_bond_and_face_shortest_repeat_degrees": 57.3, "k_mesh": [5, 2, 1], "electron_barrier_with_HSE06_edges_eV": 2.34, "ceramic_HSE06_gap_on_its_mesh_eV": 4.39, "barrier_range_over_the_middle_atoms_eV": 0.5, "barrier_definition": "The bulk's HSE06 conduction edge, lined up on the electrostatic potential at the slab's middle atoms, less the slab's r²SCAN+rVV10 Fermi level. The range is the span of those atoms' line-ups. That span is between single sites of a thin, relaxed slab, and isn't the mean's error. In 173 test designs the innermost atoms alone moved the mean by at most about 0.25 eV.", "bulk_HSE06_and_r2SCAN_edges_seconds_on_16_CPUs": 162, "crystals": ["LaInO₃ is indexed in Pnma, with a = 5.934 Å, b = 8.219 Å, c = 5.718 Å, as DFT relaxed it. It started from the Crystallography Open Database's entry 2013696, which PET-MAD relaxed first.", "CuAu is indexed in P4/mmm, with a = 2.845 Å, c = 3.533 Å, as DFT relaxed it. It started from the Crystallography Open Database's entry 9004223, which PET-MAD relaxed first."], "structure_relaxed_by_PET_MAD": {"cell_angstrom": [[5.718, 0.0, 0.0], [0.0, 17.803, 0.0], [0.0, 0.0, 28.171]], "elements": ["In", "In", "In", "O", "O", "O", "O", "O", "O", "La", "La", "La", "La", "La", "La", "O", "O", "O", "O", "O", "O", "O", "O", "O", "O", "O", "O", "In", "In", "In", "In", "In", "In", "O", "O", "O", "O", "O", "O", "La", "La", "La", "La", "La", "La", "O", "O", "O", "O", "O", "O", "O", "O", "O", "O", "O", "O", "In", "In", "In", "Cu", "Cu", "Cu", "Cu", "Cu", "Cu", "Cu", "Cu", "Au", "Au", "Au", "Au", "Au", "Au", "Au", "Au", "Cu", "Cu", "Cu", "Cu", "Cu", "Cu", "Cu", "Cu", "Au", "Au", "Au", "Au", "Au", "Au", "Au", "Au", "Cu", "Cu", "Cu", "Cu", "Cu", "Cu", "Cu", "Cu", "Au", "Au", "Au", "Au", "Au", "Au", "Au", "Au", "Cu", "Cu", "Cu", "Cu", "Cu", "Cu", "Cu", "Cu", "Au", "Au", "Au", "Au", "Au", "Au", "Au", "Au"], "positions_angstrom": [[3.535, 3.73, 5.789], [3.535, 9.665, 5.789], [3.535, 15.599, 5.789], [3.12, 2.696, 7.614], [3.12, 8.63, 7.614], [3.12, 14.564, 7.614], [2.039, 4.928, 6.156], [2.039, 10.862, 6.156], [2.039, 16.796, 6.156], [2.913, 0.349, 7.884], [2.913, 6.284, 7.884], [2.913, 12.218, 7.884], [0.484, 3.444, 7.538], [0.484, 9.379, 7.538], [0.484, 15.313, 7.538], [5.253, 2.926, 5.5], [5.253, 8.86, 5.5], [5.253, 14.795, 5.5], [5.035, 5.474, 7.747], [5.035, 11.408, 7.747], [5.035, 17.343, 7.747], [1.74, 4.758, 9.297], [1.74, 10.692, 9.297], [1.74, 16.626, 9.297], [1.119, 1.79, 9.297], [1.119, 7.725, 9.297], [1.119, 13.659, 9.297], [2.858, 2.949, 9.885], [2.825, 8.903, 9.847], [2.834, 14.836, 9.887], [0.035, -0.013, 9.802], [0.018, 5.915, 9.774], [0.022, 11.866, 9.792], [3.976, 1.129, 10.247], [3.956, 7.078, 10.189], [3.97, 13.019, 10.277], [4.574, 4.185, 10.448], [4.546, 10.114, 10.348], [4.57, 16.041, 10.42], [3.005, 5.555, 11.861], [3.049, 11.377, 11.947], [3.098, 17.379, 11.973], [5.679, 2.647, 11.957], [5.564, 8.569, 11.845], [5.616, 14.503, 11.918], [2.191, 3.318, 11.862], [2.079, 9.232, 11.81], [2.082, 15.209, 11.844], [0.813, 0.29, 11.894], [0.76, 6.191, 11.847], [0.747, 12.15, 11.899], [5.302, 3.934, 13.918], [4.629, 10.064, 13.35], [4.672, 16.009, 13.47], [4.292, 1.15, 13.448], [4.166, 6.966, 13.312], [4.148, 12.914, 13.599], [5.879, 17.65, 13.837], [5.846, 5.928, 13.822], [5.844, 11.646, 13.826], [3.086, 12.73, 15.198], [2.903, 8.265, 15.932], [2.953, 3.756, 15.949], [2.87, 17.094, 16.048], [0.122, 12.775, 16.133], [0.228, 8.267, 15.991], [0.049, 3.714, 15.79], [0.236, 17.059, 16.255], [1.598, 14.833, 15.791], [1.614, 10.581, 15.884], [1.59, 6.0, 16.018], [1.498, 19.307, 15.81], [4.437, 15.007, 15.675], [4.399, 10.369, 15.991], [4.351, 6.041, 16.15], [4.304, 19.273, 15.834], [3.071, 14.606, 17.984], [2.963, 10.17, 18.178], [2.954, 5.683, 18.286], [2.976, 19.053, 18.125], [0.074, 14.613, 18.042], [0.163, 10.189, 18.188], [0.132, 5.704, 18.271], [0.091, 19.035, 18.13], [1.603, 12.433, 18.233], [1.567, 7.941, 18.247], [1.506, 3.451, 18.114], [1.586, 16.766, 18.354], [4.397, 12.371, 18.221], [4.423, 7.975, 18.223], [4.409, 3.459, 18.162], [4.397, 16.827, 18.264], [2.988, 12.094, 20.455], [2.988, 7.643, 20.455], [2.988, 3.192, 20.455], [2.988, 16.544, 20.455], [0.129, 12.094, 20.455], [0.129, 7.643, 20.455], [0.129, 3.192, 20.455], [0.129, 16.544, 20.455], [1.559, 14.319, 20.455], [1.559, 9.868, 20.455], [1.559, 5.418, 20.455], [1.559, 18.77, 20.455], [4.418, 14.319, 20.455], [4.418, 9.868, 20.455], [4.418, 5.418, 20.455], [4.418, 18.77, 20.455], [2.988, 13.845, 22.671], [2.988, 9.394, 22.671], [2.988, 4.944, 22.671], [2.988, 18.296, 22.671], [0.129, 13.845, 22.671], [0.129, 9.394, 22.671], [0.129, 4.944, 22.671], [0.129, 18.296, 22.671], [1.559, 11.62, 22.671], [1.559, 7.169, 22.671], [1.559, 2.718, 22.671], [1.559, 16.07, 22.671], [4.418, 11.62, 22.671], [4.418, 7.169, 22.671], [4.418, 2.718, 22.671], [4.418, 16.07, 22.671]]}, "structure_relaxed_by_DFT": {"cell_angstrom": [[5.718, 0.0, 0.0], [0.0, 17.803, 0.0], [0.0, 0.0, 28.171]], "elements": ["In", "In", "In", "O", "O", "O", "O", "O", "O", "La", "La", "La", "La", "La", "La", "O", "O", "O", "O", "O", "O", "O", "O", "O", "O", "O", "O", "In", "In", "In", "In", "In", "In", "O", "O", "O", "O", "O", "O", "La", "La", "La", "La", "La", "La", "O", "O", "O", "O", "O", "O", "O", "O", "O", "O", "O", "O", "In", "In", "In", "Cu", "Cu", "Cu", "Cu", "Cu", "Cu", "Cu", "Cu", "Au", "Au", "Au", "Au", "Au", "Au", "Au", "Au", "Cu", "Cu", "Cu", "Cu", "Cu", "Cu", "Cu", "Cu", "Au", "Au", "Au", "Au", "Au", "Au", "Au", "Au", "Cu", "Cu", "Cu", "Cu", "Cu", "Cu", "Cu", "Cu", "Au", "Au", "Au", "Au", "Au", "Au", "Au", "Au", "Cu", "Cu", "Cu", "Cu", "Cu", "Cu", "Cu", "Cu", "Au", "Au", "Au", "Au", "Au", "Au", "Au", "Au"], "positions_angstrom": [[3.535, 3.73, 5.789], [3.535, 9.665, 5.789], [3.535, 15.599, 5.789], [3.12, 2.696, 7.614], [3.12, 8.63, 7.614], [3.12, 14.564, 7.614], [2.039, 4.928, 6.156], [2.039, 10.862, 6.156], [2.039, 16.796, 6.156], [2.913, 0.349, 7.884], [2.913, 6.284, 7.884], [2.913, 12.218, 7.884], [0.484, 3.444, 7.538], [0.484, 9.379, 7.538], [0.484, 15.313, 7.538], [5.253, 2.926, 5.5], [5.253, 8.86, 5.5], [5.253, 14.795, 5.5], [5.035, 5.474, 7.747], [5.035, 11.408, 7.747], [5.035, 17.343, 7.747], [1.74, 4.758, 9.297], [1.74, 10.692, 9.297], [1.74, 16.626, 9.297], [1.119, 1.79, 9.297], [1.119, 7.725, 9.297], [1.119, 13.659, 9.297], [2.835, 2.95, 9.873], [2.85, 8.904, 9.818], [2.84, 14.851, 9.862], [0.034, -0.008, 9.777], [0.012, 5.898, 9.74], [0.014, 11.884, 9.749], [3.993, 1.163, 10.284], [3.974, 7.086, 10.184], [3.977, 13.047, 10.289], [4.536, 4.197, 10.438], [4.524, 10.15, 10.294], [4.569, 16.052, 10.433], [3.024, 5.542, 11.871], [3.023, 11.456, 11.9], [3.114, 17.376, 11.95], [5.633, 2.676, 11.91], [5.651, 8.608, 11.654], [5.632, 14.479, 11.908], [2.121, 3.358, 11.861], [2.144, 9.205, 11.846], [2.08, 15.192, 11.842], [0.86, 0.331, 11.813], [0.759, 6.198, 11.788], [0.699, 12.068, 11.873], [4.803, 4.172, 13.741], [4.529, 9.99, 13.238], [4.725, 16.025, 13.445], [4.327, 1.171, 13.392], [4.198, 7.191, 13.198], [4.159, 12.869, 13.594], [5.946, 17.684, 13.728], [5.854, 6.032, 13.741], [5.797, 11.537, 13.808], [3.45, 12.844, 15.393], [3.276, 8.647, 14.152], [3.539, 3.955, 15.262], [3.329, 17.329, 15.815], [0.68, 12.928, 15.857], [0.741, 8.308, 15.624], [0.478, 3.939, 15.493], [0.77, 17.337, 16.068], [2.048, 15.074, 15.691], [1.97, 10.58, 15.56], [2.052, 6.13, 15.662], [1.961, 19.558, 15.528], [4.892, 15.151, 15.616], [4.672, 10.149, 15.959], [4.764, 6.246, 16.118], [4.799, 19.463, 15.767], [3.559, 14.706, 17.89], [3.336, 10.328, 18.058], [3.348, 5.867, 18.105], [3.375, 19.201, 17.954], [0.504, 14.706, 17.888], [0.67, 10.325, 17.957], [0.652, 5.876, 18.068], [0.617, 19.228, 17.955], [2.071, 12.559, 17.934], [2.047, 8.086, 17.887], [2.027, 3.654, 17.656], [2.057, 16.842, 18.113], [4.866, 12.435, 17.897], [4.897, 8.146, 18.014], [4.861, 3.636, 17.874], [4.862, 16.985, 17.99], [3.444, 12.067, 20.188], [3.444, 7.616, 20.188], [3.444, 3.165, 20.188], [3.444, 16.517, 20.188], [0.585, 12.067, 20.188], [0.585, 7.616, 20.188], [0.585, 3.165, 20.188], [0.585, 16.517, 20.188], [2.014, 14.292, 20.188], [2.014, 9.841, 20.188], [2.014, 5.391, 20.188], [2.014, 18.743, 20.188], [4.873, 14.292, 20.188], [4.873, 9.841, 20.188], [4.873, 5.391, 20.188], [4.873, 18.743, 20.188], [3.444, 13.818, 22.404], [3.444, 9.367, 22.404], [3.444, 4.916, 22.404], [3.444, 18.268, 22.404], [0.585, 13.818, 22.404], [0.585, 9.367, 22.404], [0.585, 4.916, 22.404], [0.585, 18.268, 22.404], [2.014, 11.592, 22.404], [2.014, 7.142, 22.404], [2.014, 2.691, 22.404], [2.014, 16.043, 22.404], [4.873, 11.592, 22.404], [4.873, 7.142, 22.404], [4.873, 2.691, 22.404], [4.873, 16.043, 22.404]]}, "notes_on_the_results": {"warnings": ["The first layer has been pulled out of shape. For 1 of its 8 Cu, the nearest atom of the film's other layers is 3.97 Å away, against 2.68 Å as it was laid. Parting the film just behind that layer wasn't calculated.", "The film wasn't laid on the reconstruction whose surface energy is given, but on a costlier one. On the lower one its height, its structure and any barrier could differ a good deal."], "why_null": "Values of work_of_adhesion_J_per_m2, work_to_part_J_per_m2, work_to_part_before_sides_relax_J_per_m2, work_to_part_by_PET_MAD_J_per_m2, given_back_as_sides_relax_J_per_m2 and contact_angle_degrees that aren't known to be sound are left out."}, "run_times": ["search of a film's placings with PET-MAD (124 atoms): 144 s on 16 vCPUs (AMD EPYC).", "r²SCAN+rVV10 relaxation of a slab, 6 runs (60 to 124 atoms): 75 to 4,874 s each on 16 vCPUs (AMD EPYC).", "r²SCAN+rVV10 levels of a slab (124 atoms): 233 s on 16 vCPUs (AMD EPYC)."]}